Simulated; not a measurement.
{"formula": "Ag2CdSnS4", "space_group": "Pc", "property": "Raman spectrum", "method": {"name": "harmonic modes at Γ, from force constants by displacements in r²SCAN+rVV10, and Born charges and Raman tensors by perturbation theory in r²SCAN, with Placzek's formula for a powder's areas at 532 nm and 300 K, off resonance", "program": "The DFT code, with our own scripts for the modes, their symmetries and their areas", "known_error": "In our tests on 40 insulators, half of 110 measured Raman lines were met within 1.4%, and nine in ten within 7%; the line of largest area was the one that is measured strongest in 8 of 10 crystals (whose spectra we took from memory), and no efficiency was set against a measured one."}, "notes": ["Strongest means of largest area. Widths aren't calculated, and a narrow line may stand taller.", "Only a few kinds of bond are examined in naming a mode's motion, so it may also stretch others.", "Stability away from Γ wasn't calculated.", "The values leave out spin–orbit coupling.", "The remaining notes are on the crystal's structure and ground state.", "r²SCAN+rVV10 puts Cu's and Ag's filled d levels too high, so such a compound's gap is typically 0.6 to 1.1 eV too narrow, and can close."], "caution": "Some of these results are doubtful; see the notes after them.", "structure": {"cell": {"a": 6.73, "b": 7.037, "c": 10.608, "beta": 129.5}, "sites": [["Ag", "2a", 0, 0.1566, 0], ["Ag", "2a", 0.2629, 0.3293, 0.7515], ["Cd", "2a", 0.7474, 0.324, 0.2448], ["Sn", "2a", 0.4981, 0.1742, 0.4981], ["S", "2a", 0.1353, 0.3306, 0.2552], ["S", "2a", 0.3736, 0.1474, 0.9961], ["S", "2a", 0.6271, 0.3324, 0.7421], ["S", "2a", 0.8579, 0.1781, 0.5]], "relaxed_in": "r²SCAN+rVV10", "starting_structure": "a calculated one from the Open Quantum Materials Database"}, "values": {"lines_allowed_by_symmetry": 45, "strongest_line_cm-1": 335, "strongest_line_percent_of_area": 39, "strongest_line_efficiency_1e-9_per_cm_per_sr": 6700, "total_efficiency_1e-9_per_cm_per_sr": 17000, "lines": [{"frequency_cm-1": 27, "symmetry": "A″", "area_percent_of_strongest": null, "kinetic_energy_and_motion": "Ag 68%"}, {"frequency_cm-1": 28, "symmetry": "A″", "area_percent_of_strongest": null, "kinetic_energy_and_motion": "Ag 70%"}, {"frequency_cm-1": 29, "symmetry": "A′", "area_percent_of_strongest": null, "kinetic_energy_and_motion": "Ag 74%"}, {"frequency_cm-1": 31, "symmetry": "A′", "area_percent_of_strongest": null, "kinetic_energy_and_motion": "Ag 69%"}, {"frequency_cm-1": 41, "symmetry": "A′", "area_percent_of_strongest": null, "kinetic_energy_and_motion": "Ag 77%"}, {"frequency_cm-1": 43, "symmetry": "A″", "area_percent_of_strongest": null, "kinetic_energy_and_motion": "Ag 57%, Cd 29%"}, {"frequency_cm-1": 49, "symmetry": "A″", "area_percent_of_strongest": null, "kinetic_energy_and_motion": "Ag 63%, Cd 26%"}, {"frequency_cm-1": 51, "symmetry": "A′", "area_percent_of_strongest": "<1", "kinetic_energy_and_motion": "Cd 46%, Ag 41%"}, {"frequency_cm-1": 54, "symmetry": "A″", "area_percent_of_strongest": "<1", "kinetic_energy_and_motion": "Ag 61%, Sn 24%"}, {"frequency_cm-1": 59, "symmetry": "A″", "area_percent_of_strongest": 2, "kinetic_energy_and_motion": "Ag 45%, Cd 22%, Sn 22%"}, {"frequency_cm-1": 60, "symmetry": "A′", "area_percent_of_strongest": 1, "kinetic_energy_and_motion": "Ag 54%, Sn 31%"}, {"frequency_cm-1": 65, "symmetry": "A″", "area_percent_of_strongest": "<1", "kinetic_energy_and_motion": "Cd 46%, Ag 24%, Sn 20%"}, {"frequency_cm-1": 69, "symmetry": "A′", "area_percent_of_strongest": 2, "kinetic_energy_and_motion": "Cd 35%, Ag 32%, Sn 23%"}, {"frequency_cm-1": 71, "symmetry": "A′", "area_percent_of_strongest": "<1", "kinetic_energy_and_motion": "Ag 35%, Cd 34%, Sn 23%"}, {"frequency_cm-1": 97, "symmetry": "A″", "area_percent_of_strongest": "<1", "kinetic_energy_and_motion": "Ag 58%, Cd 37%"}, {"frequency_cm-1": 105, "symmetry": "A″", "area_percent_of_strongest": "<1", "kinetic_energy_and_motion": "Sn 44%, Ag 39%"}, {"frequency_cm-1": 113, "symmetry": "A′", "area_percent_of_strongest": 2, "kinetic_energy_and_motion": "Ag 39%, Sn 26%, Cd 24%"}, {"frequency_cm-1": 119, "symmetry": "A″", "area_percent_of_strongest": "<1", "kinetic_energy_and_motion": "Sn 37%, Cd 35%"}, {"frequency_cm-1": 121, "symmetry": "A′", "area_percent_of_strongest": 1, "kinetic_energy_and_motion": "Ag 36%, Sn 34%, Cd 20%"}, {"frequency_cm-1": 129, "symmetry": "A′", "area_percent_of_strongest": 1, "kinetic_energy_and_motion": "Sn 36%, Ag 28%, Cd 27%"}, {"frequency_cm-1": 129, "symmetry": "A″", "area_percent_of_strongest": "<1", "kinetic_energy_and_motion": "Sn 44%, Ag 24%, Cd 20%"}, {"frequency_cm-1": 203, "symmetry": "A′", "area_percent_of_strongest": 11, "kinetic_energy_and_motion": "S 86%; stretches Ag–S"}, {"frequency_cm-1": 204, "symmetry": "A″", "area_percent_of_strongest": 7, "kinetic_energy_and_motion": "S 82%; stretches Ag–S"}, {"frequency_cm-1": 210, "symmetry": "A″", "area_percent_of_strongest": 6, "kinetic_energy_and_motion": "S 90%; stretches Ag–S"}, {"frequency_cm-1": 214, "symmetry": "A′", "area_percent_of_strongest": 14, "kinetic_energy_and_motion": "S 84%; stretches Ag–S"}, {"frequency_cm-1": 219, "symmetry": "A″", "area_percent_of_strongest": 5, "kinetic_energy_and_motion": "S 90%; stretches Ag–S"}, {"frequency_cm-1": 221, "symmetry": "A′", "area_percent_of_strongest": 5, "kinetic_energy_and_motion": "S 83%; stretches Ag–S"}, {"frequency_cm-1": 229, "symmetry": "A′", "area_percent_of_strongest": 4, "kinetic_energy_and_motion": "S 98%; stretches Ag–S"}, {"frequency_cm-1": 231, "symmetry": "A″", "area_percent_of_strongest": 2, "kinetic_energy_and_motion": "S 91%; stretches Ag–S"}, {"frequency_cm-1": 241, "symmetry": "A″", "area_percent_of_strongest": "<1", "kinetic_energy_and_motion": "S 85%"}, {"frequency_cm-1": 249, "symmetry": "A′", "area_percent_of_strongest": 16, "kinetic_energy_and_motion": "S 85%"}, {"frequency_cm-1": 254, "symmetry": "A′", "area_percent_of_strongest": 32, "kinetic_energy_and_motion": "S 94%"}, {"frequency_cm-1": 263, "symmetry": "A″", "area_percent_of_strongest": 4, "kinetic_energy_and_motion": "S 87%"}, {"frequency_cm-1": 263, "symmetry": "A′", "area_percent_of_strongest": 5, "kinetic_energy_and_motion": "S 86%"}, {"frequency_cm-1": 263, "symmetry": "A″", "area_percent_of_strongest": 1, "kinetic_energy_and_motion": "S 92%"}, {"frequency_cm-1": 275, "symmetry": "A′", "area_percent_of_strongest": 6, "kinetic_energy_and_motion": "S 88%"}, {"frequency_cm-1": 282, "symmetry": "A″", "area_percent_of_strongest": 3, "kinetic_energy_and_motion": "S 90%"}, {"frequency_cm-1": 334, "symmetry": "A″", "area_percent_of_strongest": "<1", "kinetic_energy_and_motion": "S 98%; stretches Sn–S"}, {"frequency_cm-1": 335, "symmetry": "A′", "area_percent_of_strongest": 100, "kinetic_energy_and_motion": "S 97%; stretches Sn–S"}, {"frequency_cm-1": 335, "symmetry": "A′", "area_percent_of_strongest": 17, "kinetic_energy_and_motion": "S 83%, Sn 17%; stretches Sn–S"}, {"frequency_cm-1": 339, "symmetry": "A′", "area_percent_of_strongest": 2, "kinetic_energy_and_motion": "S 81%, Sn 18%; stretches Sn–S"}, {"frequency_cm-1": 341, "symmetry": "A″", "area_percent_of_strongest": 1, "kinetic_energy_and_motion": "S 79%, Sn 20%; stretches Sn–S"}, {"frequency_cm-1": 347, "symmetry": "A″", "area_percent_of_strongest": "<1", "kinetic_energy_and_motion": "S 81%, Sn 18%; stretches Sn–S"}, {"frequency_cm-1": 348, "symmetry": "A′", "area_percent_of_strongest": 2, "kinetic_energy_and_motion": "S 83%, Sn 16%; stretches Sn–S"}, {"frequency_cm-1": 349, "symmetry": "A″", "area_percent_of_strongest": "<1", "kinetic_energy_and_motion": "S 81%, Sn 19%; stretches Sn–S"}], "optical_modes_by_where_symmetry_allows_them": {"Raman and infrared": "22A′ + 23A″"}, "mean_electronic_permittivity": 6.6}, "ground_state": {"method": "r²SCAN+rVV10", "program": "dft", "energy_above_hull_meV_per_atom": 6, "magnetic_order": "none"}, "notes_on_the_results": {"notes": ["Its lines under 50 cm⁻¹ aren't counted among the strongest, in the shares or in the efficiencies. They lie close to the laser's own line, and their areas go nearly as the inverse square of an unsure frequency. As calculated, and in percent of the strongest line above 50 cm⁻¹, those areas are under 1 at 27, 4 at 28, 1 at 29, 5 at 31, 2 at 41, 1 at 43 and under 1 at 49 cm⁻¹.", "In the vibration at 335 cm⁻¹, with the largest move of an atom taken as 0.1 Å, the first-order changes of length include +0.02 to +0.11 Å for Sn–S (2.41 to 2.42 Å long), −0.04 to 0.00 Å for Ag–S (2.52 to 2.57 Å long, and changing most at 2.54) and −0.05 to −0.02 Å for Cd–S (2.52 to 2.54 Å long).", "For the three strongest lines above 50 cm⁻¹, the sites with at least 15% of the kinetic energy are: S2 (38%), S4 (36%) and S1 (19%) in the A′ line at 335 cm⁻¹; S2 (41%), S3 (29%) and S1 (25%) in the A′ line at 254 cm⁻¹; S3 (77%) and Sn (17%) in the A′ line at 335 cm⁻¹. An element's sites are numbered in the structure's order.", "With a least direct gap of only 0.89 eV in r²SCAN+rVV10, the Raman strengths are rough, and in our test a gap of 1.2 eV gave ZnO the wrong strongest line. They grow fast as a gap narrows, so any error in the gap shows in them, and a laser of 2.33 eV that is near the real gap, or above it, gives other strengths, by resonance.", "Polar modes are given at their transverse frequencies, with only the Raman area that is scattered within about 15 cm⁻¹ of those. Their longitudinal and oblique waves scatter at other frequencies, up to 365 cm⁻¹, and are left out of the lines, the total and the shares."]}, "run_times": {"this_property": ["r²SCAN+rVV10 finite-difference Γ-point phonons with their ground state (16 atoms, 72 k-points): 17 min on 16 vCPUs (Intel Xeon).", "r²SCAN DFPT permittivity and Born charges with their ground state (16 atoms, 72 k-points, 294-point k-mesh for the density and further k-points of its own for the field's response): 6.6 min on 16 vCPUs (AMD EPYC).", "r²SCAN DFPT Raman tensors and χ⁽²⁾ with their ground state (16 atoms, 48 k-points, 480-point k-mesh for the density and further k-points of its own for the field's response): 89 min on 16 vCPUs (Intel Xeon).", "Together these used 30 vCPU-hours."]}}